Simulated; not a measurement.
{"material": "amorphous Si₀.₆Hf₀.₄O₁.₇₁N₀.₁₉ on Si₃Ge", "family": "amorphous insulators on silicon, germanium and other cubic channels", "design": {"channel": "Si3Ge", "host": "Si", "guest": "Hf", "share": 0.4, "nitrogen": 0.1}, "what": "one periodic stack of amorphous Si₀.₆Hf₀.₄O₁.₇₁N₀.₁₉ and Si₃Ge(001), with two interfaces", "formula": "Hf17Ge24N10O87Si90", "method": "A stack is periodic, with two abrupt interfaces on Si₃Ge(001), and has no native oxide, interlayer, hydrogen or fixed charge. The insulator has just enough extra anions to take the electrons of the faces' cut bonds. The channel is an unstrained, ordered cell of eight atoms, and not a random alloy. The insulator was melted and quenched between the faces by the learned potential PET-MAD, with every mass set to 25 u, under restraints that keep the channel whole, its back bonds free of anions, the anions apart and the film unpolarised. Then r²SCAN relaxed it for up to about eight steps at one k-point, with the channel's inner planes held, and lined up the two sides by the potentials at their atoms. The insulator's edges are medians over 6 cells of the glass alone, which PET-MAD quenched and r²SCAN relaxed. They are from PBE0 with 1/ε∞ of exact exchange, in one snapshot of PET-MAD's zero-point and 300 K vibrations. The channel's edges are HSE06's at r²SCAN's lattice, with the valence edge raised as spin–orbit coupling raises r²SCAN's. The code is our DFT code, but for the channel's lattice and spin–orbit shift and the glass's ε∞, which are VASP's.", "check_against_measurements": {"summary": "This method failed its check, against internal photoemission from one group on 12 channels and photoemission from seven groups on silicon. Between channels, a change in the insulator's conduction edge over the channel's valence edge was 0.68 eV off (root mean square), where 0.5 was allowed and predicting no change gives 0.70. A change of insulator was 0.69 eV off for electrons, against 0.64, and 0.87 for holes, against 0.92. Without silica, both were about twice as far off as predicting no change. Against internal photoemission, the conduction edges of insulators other than silica lay 0.5 eV too low on silicon, on average, and 0.5 eV too high on germanium. Barriers for holes were 0.7 eV too high on average, and Al₂O₃'s and HfO₂'s on silicon 0.9 to 2.3 eV too high. Nine of the alloy channels weren't compared, SiGe among them. The channel's gap, which the barrier for electrons subtracts, is unchecked, as are the density, the permittivity and the bonds.", "properties": {}}, "caveats": ["The potential feels no long-range field, and it sets where the ions near the interface end up, and so the interface's dipole. Melting eight pairs again in r²SCAN moved their mean barriers by up to 0.7 eV, and the standard errors leave that out.", "A stack has a gap if r²SCAN gives it over 0.3 eV at its one k-point. The others are averaged in, and the mean is unsound if they are the majority.", "By our own rule, a cell is partly crystallised if its cations' strongest Bragg peak is over half a perfect crystal's. Glassy ones have 0.15 to 0.4 of it, and some lie between.", "The hybrid's gaps of these glasses can miss those of real films by about 2 eV either way. Silica's is 9.9 eV against a measured 8.9 (Afanas'ev and Stesmans, 2000)."], "against_photoemission": "This very pair wasn't compared. In the check's Si₀.₆Hf₀.₄O₂ on Si, the insulator's conduction edge over the channel's valence edge is 0.28 eV above one group's measured value, and the barrier for holes is 1.22 eV above one group's measured value. Nitrogen moves the valence edge, and this design may miss by another amount.", "this_stack": {"electron_barrier_ev": 2.13, "hole_barrier_ev": 4.118, "r2scan_gap_at_one_k_point_ev": 1.021}, "mean_of_all_stacks": {"electron_barrier_ev": 2.358, "hole_barrier_ev": 3.893, "percent_with_a_gap": 70.0}, "partly_crystallised": false, "strongest_bragg_peak_of_the_cations": 0.233, "mean_atom_of_the_channel_faces": {"bonds_to_insulator_anions": 2.0, "bonds_to_insulator_cations": 0.0, "bonds_along_the_face": 0.0, "share_with_under_four_bonds": 0.0}, "largest_force_left_ev_angstrom": 0.102, "quench_ps": 13.8, "structure_from_learned_potential": {"lattice_angstrom": [[10.99, 0.0, 0.0], [0.0, 10.99, 0.0], [0.0, 0.0, 31.872]], "sites_fractional": [["Si", 0.0301, 0.0159, 0.4326], ["Si", 0.2585, 0.207, 0.4341], ["Si", 0.999, 0.4775, 0.4331], ["Si", 0.2827, 0.7809, 0.4279], ["Si", 0.4866, 0.9768, 0.4249], ["Si", 0.773, 0.2952, 0.4425], ["Si", 0.5143, 0.5341, 0.4357], ["Si", 0.7398, 0.7163, 0.437], ["Ge", 0.139, 0.3605, 0.3928], ["Si", 0.3824, 0.1176, 0.3833], ["Ge", 0.1265, 0.8753, 0.3871], ["Si", 0.3856, 0.6343, 0.3875], ["Ge", 0.6233, 0.3801, 0.3942], ["Si", 0.8776, 0.1359, 0.3969], ["Ge", 0.6368, 0.8617, 0.3905], ["Si", 0.8839, 0.6194, 0.3914], ["Si", 0.0009, 0.2487, 0.3476], ["Ge", 0.2494, 0.0002, 0.3421], ["Si", 0.9984, 0.7479, 0.346], ["Ge", 0.2538, 0.5007, 0.3473], ["Si", 0.5048, 0.2545, 0.346], ["Ge", 0.7567, 0.0056, 0.3489], ["Si", 0.5058, 0.7525, 0.3436], ["Ge", 0.7512, 0.5003, 0.3465], ["Si", 0.1236, 0.1264, 0.3017], ["Si", 0.3764, 0.3736, 0.3017], ["Si", 0.1236, 0.6264, 0.3017], ["Si", 0.3764, 0.8736, 0.3017], ["Si", 0.6236, 0.1264, 0.3017], ["Si", 0.8764, 0.3736, 0.3017], ["Si", 0.6236, 0.6264, 0.3017], ["Si", 0.8764, 0.8736, 0.3017], ["Si", 0.9986, 0.0014, 0.2596], ["Si", 0.2514, 0.2486, 0.2596], ["Si", 0.9986, 0.5014, 0.2596], ["Si", 0.2514, 0.7486, 0.2596], ["Si", 0.4986, 0.0014, 0.2596], ["Si", 0.7514, 0.2486, 0.2596], ["Si", 0.4986, 0.5014, 0.2596], ["Si", 0.7514, 0.7486, 0.2596], ["Ge", 0.1236, 0.3736, 0.2165], ["Si", 0.3764, 0.1264, 0.2165], ["Ge", 0.1236, 0.8736, 0.2165], ["Si", 0.3764, 0.6264, 0.2165], ["Ge", 0.6236, 0.3736, 0.2165], ["Si", 0.8764, 0.1264, 0.2165], ["Ge", 0.6236, 0.8736, 0.2165], ["Si", 0.8764, 0.6264, 0.2165], ["Si", 0.9986, 0.2486, 0.1724], ["Ge", 0.2514, 0.0014, 0.1724], ["Si", 0.9986, 0.7486, 0.1724], ["Ge", 0.2514, 0.5014, 0.1724], ["Si", 0.4986, 0.2486, 0.1724], ["Ge", 0.7514, 0.0014, 0.1724], ["Si", 0.4986, 0.7486, 0.1724], ["Ge", 0.7514, 0.5014, 0.1724], ["Si", 0.1236, 0.1264, 0.1293], ["Si", 0.3764, 0.3736, 0.1293], ["Si", 0.1236, 0.6264, 0.1293], ["Si", 0.3764, 0.8736, 0.1293], ["Si", 0.6236, 0.1264, 0.1293], ["Si", 0.8764, 0.3736, 0.1293], ["Si", 0.6236, 0.6264, 0.1293], ["Si", 0.8764, 0.8736, 0.1293], ["Si", 0.9931, 0.0038, 0.0895], ["Si", 0.2531, 0.2513, 0.0854], ["Si", 0.9958, 0.499, 0.088], ["Si", 0.256, 0.7482, 0.0914], ["Si", 0.4994, 0.0025, 0.0844], ["Si", 0.7486, 0.2515, 0.085], ["Si", 0.5035, 0.4949, 0.0855], ["Si", 0.7441, 0.7558, 0.0865], ["Ge", 0.1124, 0.3691, 0.0438], ["Si", 0.3867, 0.1372, 0.0404], ["Ge", 0.1256, 0.8735, 0.0541], ["Si", 0.3787, 0.6311, 0.0484], ["Ge", 0.6243, 0.3685, 0.0364], ["Si", 0.8724, 0.1221, 0.044], ["Ge", 0.6145, 0.8697, 0.038], ["Si", 0.8727, 0.629, 0.0479], ["Si", 0.0062, 0.2255, 0.0004], ["Ge", 0.2241, 0.0216, 0.0113], ["Si", 0.0247, 0.732, 0.0127], ["Ge", 0.2294, 0.5255, 0.0099], ["Si", 0.5328, 0.2202, 0.9886], ["Ge", 0.7465, 0.0055, 0.9949], ["Si", 0.4971, 0.7255, 0.9963], ["Ge", 0.7331, 0.5351, 0.9982], ["O", 0.0341, 0.8133, 0.697], ["Hf", 0.9588, 0.8371, 0.7586], ["O", 0.9412, 0.2613, 0.956], ["O", 0.7441, 0.4498, 0.7639], ["Hf", 0.0606, 0.3586, 0.5763], ["Si", 0.7868, 0.6233, 0.9054], ["Hf", 0.9705, 0.2885, 0.6648], ["N", 0.9181, 0.4364, 0.6262], ["N", 0.9395, 0.3195, 0.8678], ["Si", 0.9632, 0.9702, 0.5807], ["O", 0.7977, 0.5379, 0.9462], ["Si", 0.3486, 0.7596, 0.9097], ["O", 0.0551, 0.0528, 0.554], ["O", 0.1618, 0.8297, 0.7582], ["O", 0.8831, 0.8908, 0.5471], ["O", 0.6292, 0.6226, 0.4516], ["Hf", 0.307, 0.2618, 0.6342], ["O", 0.2302, 0.353, 0.7362], ["O", 0.833, 0.5507, 0.8639], ["Si", 0.3238, 0.2378, 0.7405], ["Si", 0.204, 0.468, 0.7054], ["Si", 0.9522, 0.47, 0.8539], ["O", 0.6072, 0.6325, 0.9863], ["O", 0.4772, 0.5362, 0.5996], ["O", 0.317, 0.8948, 0.6877], ["Hf", 0.281, 0.5642, 0.6106], ["Hf", 0.5282, 0.1933, 0.4994], ["Si", 0.7665, 0.4118, 0.6229], ["O", 0.6335, 0.273, 0.8051], ["O", 0.9607, 0.823, 0.9797], ["N", 0.112, 0.2526, 0.6278], ["O", 0.3233, 0.8902, 0.8892], ["Si", 0.1443, 0.0934, 0.7874], ["Si", 0.0165, 0.5562, 0.6405], ["Hf", 0.6759, 0.6166, 0.7629], ["O", 0.8888, 0.3891, 0.4498], ["O", 0.2131, 0.7532, 0.8321], ["O", 0.4935, 0.2739, 0.9434], ["O", 0.4093, 0.2406, 0.7817], ["Hf", 0.5877, 0.1964, 0.6717], ["O", 0.4899, 0.1945, 0.8613], ["O", 0.8257, 0.879, 0.6685], ["O", 0.748, 0.1717, 0.5598], ["N", 0.8601, 0.225, 0.7816], ["Si", 0.921, 0.8659, 0.9337], ["O", 0.4499, 0.8899, 0.5919], ["O", 0.2329, 0.1218, 0.7487], ["Si", 0.7616, 0.1371, 0.6086], ["Si", 0.9464, 0.81, 0.6544], ["Hf", 0.2063, 0.0189, 0.9094], ["O", 0.3647, 0.3864, 0.884], ["O", 0.6724, 0.2465, 0.7242], ["O", 0.6846, 0.5064, 0.6498], ["O", 0.0959, 0.5297, 0.5955], ["O", 0.2268, 0.7241, 0.4706], ["Si", 0.5261, 0.8991, 0.7985], ["Hf", 0.2173, 0.7518, 0.6976], ["O", 0.8859, 0.06, 0.6112], ["Si", 0.9259, 0.8287, 0.5031], ["O", 0.2323, 0.5929, 0.7289], ["Si", 0.5415, 0.4049, 0.5855], ["O", 0.426, 0.4927, 0.4739], ["O", 0.8121, 0.7349, 0.7433], ["O", 0.5644, 0.8431, 0.8438], ["O", 0.6565, 0.6805, 0.8963], ["Hf", 0.4532, 0.9368, 0.6527], ["O", 0.1448, 0.6471, 0.6507], ["O", 0.061, 0.1283, 0.8994], ["O", 0.3111, 0.16, 0.9118], ["O", 0.3024, 0.0216, 0.5414], ["O", 0.0753, 0.5311, 0.4739], ["O", 0.2869, 0.3864, 0.5845], ["O", 0.286, 0.4449, 0.6625], ["O", 0.9803, 0.9351, 0.473], ["O", 0.544, 0.0452, 0.7994], ["O", 0.4813, 0.3501, 0.542], ["O", 0.0667, 0.5501, 0.8721], ["O", 0.9492, 0.1558, 0.7065], ["O", 0.0172, 0.0284, 0.7714], ["O", 0.5073, 0.3166, 0.6265], ["O", 0.0425, 0.8904, 0.9044], ["O", 0.1146, 0.6326, 0.9918], ["Hf", 0.1786, 0.121, 0.5155], ["N", 0.3822, 0.0965, 0.6225], ["O", 0.0313, 0.7293, 0.5162], ["Si", 0.7251, 0.3047, 0.7671], ["O", 0.1147, 0.1292, 0.991], ["O", 0.5194, 0.0968, 0.5493], ["O", 0.6343, 0.1164, 0.98], ["N", 0.7015, 0.2838, 0.4903], ["O", 0.5652, 0.0223, 0.6993], ["O", 0.3675, 0.676, 0.6532], ["O", 0.2431, 0.9474, 0.9638], ["Hf", 0.2365, 0.4884, 0.908], ["O", 0.0596, 0.4591, 0.6866], ["Si", 0.5614, 0.7006, 0.8579], ["O", 0.3967, 0.231, 0.6961], ["O", 0.3818, 0.8837, 0.4436], ["Si", 0.4135, 0.025, 0.5746], ["O", 0.9697, 0.7797, 0.8165], ["O", 0.386, 0.8658, 0.7875], ["O", 0.2027, 0.993, 0.8192], ["Si", 0.9007, 0.1067, 0.75], ["N", 0.3434, 0.2393, 0.4798], ["O", 0.8109, 0.7649, 0.4794], ["Hf", 0.0696, 0.7369, 0.8667], ["O", 0.3069, 0.4883, 0.9637], ["O", 0.0962, 0.2156, 0.8098], ["O", 0.5875, 0.7974, 0.6667], ["O", 0.8195, 0.9821, 0.7485], ["O", 0.1233, 0.3595, 0.9212], ["O", 0.5952, 0.6182, 0.8181], ["O", 0.6455, 0.069, 0.6289], ["Si", 0.1412, 0.6415, 0.4998], ["Si", 0.5175, 0.1866, 0.8118], ["Si", 0.2457, 0.8573, 0.7993], ["Si", 0.9665, 0.2873, 0.8147], ["O", 0.1564, 0.3014, 0.5256], ["O", 0.9184, 0.667, 0.6454], ["O", 0.2199, 0.6827, 0.9116], ["O", 0.9754, 0.4353, 0.8046], ["O", 0.5512, 0.0568, 0.461], ["O", 0.606, 0.8291, 0.7629], ["O", 0.4301, 0.6715, 0.879], ["O", 0.9109, 0.3373, 0.5423], ["O", 0.8842, 0.739, 0.9079], ["O", 0.2332, 0.5737, 0.5335], ["Si", 0.7678, 0.3066, 0.5387], ["N", 0.7714, 0.2612, 0.6428], ["O", 0.4218, 0.764, 0.9549], ["N", 0.146, 0.1059, 0.4525], ["O", 0.5544, 0.5928, 0.7197], ["O", 0.0176, 0.873, 0.6152], ["Hf", 0.5449, 0.6224, 0.6596], ["Si", 0.0166, 0.2621, 0.9105], ["Hf", 0.3212, 0.4025, 0.5159], ["O", 0.8159, 0.9647, 0.9436], ["Si", 0.415, 0.2558, 0.8996], ["Hf", 0.6914, 0.8905, 0.7095], ["N", 0.6943, 0.4058, 0.5743]]}, "structure_after_r2scan": {"lattice_angstrom": [[10.99, 0.0, 0.0], [0.0, 10.99, 0.0], [0.0, 0.0, 31.872]], "sites_fractional": [["Si", 0.0245, 0.0156, 0.4302], ["Si", 0.2538, 0.2053, 0.4326], ["Si", 0.9938, 0.4771, 0.4298], ["Si", 0.2809, 0.7819, 0.4263], ["Si", 0.4842, 0.9778, 0.423], ["Si", 0.768, 0.2962, 0.4397], ["Si", 0.509, 0.5319, 0.4333], ["Si", 0.7352, 0.7124, 0.434], ["Ge", 0.1379, 0.3606, 0.3921], ["Si", 0.3797, 0.1175, 0.3823], ["Ge", 0.1235, 0.8744, 0.3864], ["Si", 0.3826, 0.6353, 0.3864], ["Ge", 0.6183, 0.3785, 0.3927], ["Si", 0.874, 0.136, 0.396], ["Ge", 0.6353, 0.8622, 0.39], ["Si", 0.8811, 0.6192, 0.3894], ["Si", 0.9998, 0.2476, 0.3469], ["Ge", 0.2478, 0.9988, 0.3414], ["Si", 0.9973, 0.7471, 0.3448], ["Ge", 0.2526, 0.5008, 0.3464], ["Si", 0.5025, 0.2526, 0.3448], ["Ge", 0.756, 0.0053, 0.3479], ["Si", 0.5051, 0.7523, 0.3431], ["Ge", 0.7489, 0.4993, 0.3453], ["Si", 0.1236, 0.1264, 0.3017], ["Si", 0.3764, 0.3736, 0.3017], ["Si", 0.1236, 0.6264, 0.3017], ["Si", 0.3764, 0.8736, 0.3017], ["Si", 0.6236, 0.1264, 0.3017], ["Si", 0.8764, 0.3736, 0.3017], ["Si", 0.6236, 0.6264, 0.3017], ["Si", 0.8764, 0.8736, 0.3017], ["Si", 0.9986, 0.0014, 0.2596], ["Si", 0.2514, 0.2486, 0.2596], ["Si", 0.9986, 0.5014, 0.2596], ["Si", 0.2514, 0.7486, 0.2596], ["Si", 0.4986, 0.0014, 0.2596], ["Si", 0.7514, 0.2486, 0.2596], ["Si", 0.4986, 0.5014, 0.2596], ["Si", 0.7514, 0.7486, 0.2596], ["Ge", 0.1236, 0.3736, 0.2165], ["Si", 0.3764, 0.1264, 0.2165], ["Ge", 0.1236, 0.8736, 0.2165], ["Si", 0.3764, 0.6264, 0.2165], ["Ge", 0.6236, 0.3736, 0.2165], ["Si", 0.8764, 0.1264, 0.2165], ["Ge", 0.6236, 0.8736, 0.2165], ["Si", 0.8764, 0.6264, 0.2165], ["Si", 0.9986, 0.2486, 0.1724], ["Ge", 0.2514, 0.0014, 0.1724], ["Si", 0.9986, 0.7486, 0.1724], ["Ge", 0.2514, 0.5014, 0.1724], ["Si", 0.4986, 0.2486, 0.1724], ["Ge", 0.7514, 0.0014, 0.1724], ["Si", 0.4986, 0.7486, 0.1724], ["Ge", 0.7514, 0.5014, 0.1724], ["Si", 0.1236, 0.1264, 0.1293], ["Si", 0.3764, 0.3736, 0.1293], ["Si", 0.1236, 0.6264, 0.1293], ["Si", 0.3764, 0.8736, 0.1293], ["Si", 0.6236, 0.1264, 0.1293], ["Si", 0.8764, 0.3736, 0.1293], ["Si", 0.6236, 0.6264, 0.1293], ["Si", 0.8764, 0.8736, 0.1293], ["Si", 0.9922, 0.0036, 0.0897], ["Si", 0.2524, 0.252, 0.0854], ["Si", 0.9957, 0.4963, 0.0872], ["Si", 0.2548, 0.7493, 0.0912], ["Si", 0.4985, 0.0035, 0.0842], ["Si", 0.7485, 0.2523, 0.0843], ["Si", 0.5023, 0.4967, 0.085], ["Si", 0.7432, 0.7555, 0.0862], ["Ge", 0.1125, 0.3652, 0.0418], ["Si", 0.3851, 0.1388, 0.0398], ["Ge", 0.1206, 0.8714, 0.0537], ["Si", 0.3764, 0.632, 0.0474], ["Ge", 0.6231, 0.3709, 0.0349], ["Si", 0.8731, 0.1216, 0.0432], ["Ge", 0.6124, 0.8703, 0.0372], ["Si", 0.8705, 0.627, 0.0475], ["Si", 0.0083, 0.2179, 0.9981], ["Ge", 0.2253, 0.0176, 0.0128], ["Si", 0.0215, 0.7288, 0.012], ["Ge", 0.228, 0.525, 0.0095], ["Si", 0.5305, 0.2227, 0.9878], ["Ge", 0.7415, 0.0095, 0.9953], ["Si", 0.4944, 0.7266, 0.9954], ["Ge", 0.73, 0.539, 0.9969], ["O", 0.0239, 0.8215, 0.6945], ["Hf", 0.951, 0.8443, 0.7575], ["O", 0.9382, 0.2587, 0.955], ["O", 0.734, 0.4596, 0.7646], ["Hf", 0.0497, 0.3608, 0.5735], ["Si", 0.7798, 0.6292, 0.9035], ["Hf", 0.9553, 0.2971, 0.6627], ["N", 0.9034, 0.4456, 0.6247], ["N", 0.9338, 0.3261, 0.8667], ["Si", 0.9451, 0.976, 0.5772], ["O", 0.7928, 0.5435, 0.9442], ["Si", 0.3401, 0.7686, 0.9098], ["O", 0.035, 0.0635, 0.5513], ["O", 0.1531, 0.8323, 0.7556], ["O", 0.8737, 0.8895, 0.5435], ["O", 0.6251, 0.6192, 0.449], ["Hf", 0.2921, 0.2619, 0.6311], ["O", 0.219, 0.3569, 0.7332], ["O", 0.8238, 0.5561, 0.8618], ["Si", 0.3136, 0.2429, 0.7382], ["Si", 0.1918, 0.4728, 0.7029], ["Si", 0.945, 0.4771, 0.8528], ["O", 0.603, 0.6334, 0.9834], ["O", 0.4619, 0.5391, 0.597], ["O", 0.3117, 0.8979, 0.6851], ["Hf", 0.2692, 0.5656, 0.6087], ["Hf", 0.5221, 0.191, 0.4992], ["Si", 0.7528, 0.4198, 0.6203], ["O", 0.6234, 0.2782, 0.8044], ["O", 0.9533, 0.815, 0.9783], ["N", 0.0948, 0.2577, 0.6256], ["O", 0.3059, 0.8987, 0.8897], ["Si", 0.1357, 0.0981, 0.7853], ["Si", 0.0041, 0.564, 0.638], ["Hf", 0.6672, 0.6273, 0.7623], ["O", 0.8832, 0.3907, 0.4472], ["O", 0.2066, 0.7561, 0.83], ["O", 0.4926, 0.2783, 0.9422], ["O", 0.4009, 0.2505, 0.7788], ["Hf", 0.5795, 0.2095, 0.672], ["O", 0.4738, 0.1985, 0.8594], ["O", 0.813, 0.8872, 0.6667], ["O", 0.7105, 0.1825, 0.5564], ["N", 0.8518, 0.2331, 0.7807], ["Si", 0.9138, 0.8666, 0.9337], ["O", 0.4311, 0.8864, 0.5915], ["O", 0.224, 0.1267, 0.7463], ["Si", 0.7353, 0.1438, 0.6047], ["Si", 0.9348, 0.8196, 0.6525], ["Hf", 0.1963, 0.0258, 0.9156], ["O", 0.3555, 0.3893, 0.8837], ["O", 0.6671, 0.26, 0.7234], ["O", 0.6674, 0.5104, 0.6476], ["O", 0.0843, 0.5315, 0.5936], ["O", 0.2235, 0.7243, 0.4688], ["Si", 0.5155, 0.9066, 0.797], ["Hf", 0.2076, 0.7574, 0.6951], ["O", 0.8552, 0.0614, 0.6043], ["Si", 0.9193, 0.8277, 0.5001], ["O", 0.2208, 0.5979, 0.7259], ["Si", 0.5282, 0.4088, 0.584], ["O", 0.4195, 0.4886, 0.4713], ["O", 0.8038, 0.7419, 0.7418], ["O", 0.5562, 0.8544, 0.8425], ["O", 0.6504, 0.6891, 0.8945], ["Hf", 0.4434, 0.9514, 0.6498], ["O", 0.1329, 0.6542, 0.6479], ["O", 0.0586, 0.1356, 0.8961], ["O", 0.3065, 0.1633, 0.9145], ["O", 0.2767, 0.0024, 0.5375], ["O", 0.0711, 0.5322, 0.4701], ["O", 0.272, 0.3857, 0.5824], ["O", 0.2718, 0.4471, 0.66], ["O", 0.9746, 0.9349, 0.4706], ["O", 0.5297, 0.0532, 0.7964], ["O", 0.4702, 0.3487, 0.541], ["O", 0.0582, 0.5592, 0.8703], ["O", 0.9319, 0.1651, 0.7044], ["O", 0.0085, 0.0359, 0.768], ["O", 0.493, 0.3193, 0.6245], ["O", 0.0359, 0.8967, 0.9056], ["O", 0.1118, 0.6304, 0.9906], ["Hf", 0.1652, 0.12, 0.5133], ["N", 0.3529, 0.096, 0.616], ["O", 0.0249, 0.7291, 0.5131], ["Si", 0.7173, 0.3141, 0.7675], ["O", 0.1137, 0.1184, 0.9845], ["O", 0.4943, 0.0824, 0.5449], ["O", 0.6311, 0.1186, 0.9778], ["N", 0.6927, 0.2911, 0.4869], ["O", 0.5591, 0.0346, 0.6979], ["O", 0.3553, 0.6752, 0.6523], ["O", 0.2499, 0.9396, 0.9662], ["Hf", 0.2296, 0.4941, 0.9074], ["O", 0.0473, 0.466, 0.6843], ["Si", 0.5531, 0.7118, 0.8571], ["O", 0.3856, 0.2326, 0.6934], ["O", 0.3791, 0.8854, 0.442], ["Si", 0.3873, 0.0147, 0.5705], ["O", 0.9661, 0.791, 0.8153], ["O", 0.3774, 0.868, 0.7851], ["O", 0.1939, 0.9959, 0.8155], ["Si", 0.8893, 0.1144, 0.7486], ["N", 0.3361, 0.2355, 0.4792], ["O", 0.8055, 0.7633, 0.4762], ["Hf", 0.0659, 0.746, 0.8664], ["O", 0.302, 0.4907, 0.9621], ["O", 0.0882, 0.2211, 0.8073], ["O", 0.5752, 0.8083, 0.6642], ["O", 0.8085, 0.9899, 0.7468], ["O", 0.1143, 0.3673, 0.9202], ["O", 0.585, 0.6299, 0.8168], ["O", 0.6186, 0.0804, 0.6264], ["Si", 0.1351, 0.6417, 0.4969], ["Si", 0.5053, 0.1938, 0.8104], ["Si", 0.2366, 0.8603, 0.797], ["Si", 0.9596, 0.2936, 0.814], ["O", 0.1448, 0.3012, 0.5232], ["O", 0.9074, 0.6769, 0.6422], ["O", 0.2129, 0.6886, 0.9108], ["O", 0.9693, 0.4414, 0.8033], ["O", 0.5476, 0.0635, 0.4581], ["O", 0.5972, 0.837, 0.7617], ["O", 0.4211, 0.6847, 0.8773], ["O", 0.8954, 0.3338, 0.5424], ["O", 0.8772, 0.7448, 0.9052], ["O", 0.2233, 0.5716, 0.531], ["Si", 0.7512, 0.3149, 0.536], ["N", 0.7564, 0.2668, 0.6387], ["O", 0.4204, 0.7669, 0.9534], ["N", 0.1383, 0.1067, 0.4501], ["O", 0.5486, 0.6054, 0.7179], ["O", 0.003, 0.8864, 0.6133], ["Hf", 0.533, 0.6333, 0.6579], ["Si", 0.0109, 0.2668, 0.9092], ["Hf", 0.3127, 0.4009, 0.5134], ["O", 0.8091, 0.9646, 0.9441], ["Si", 0.4071, 0.2594, 0.9], ["Hf", 0.6799, 0.8986, 0.7082], ["N", 0.6807, 0.4162, 0.5718]]}, "definitions": "The barrier for holes is the channel's valence edge less the insulator's, and that for electrons is the insulator's conduction edge less the channel's. By our own rule, the glass's valence edge passes over one filled level for every 20 anions, which in oxides usually puts it 0.2 to 0.7 eV under the highest, and with nitrogen can put it further. Its conduction edge passes over up to as many empty levels that are spread over fewer than ten atoms.", "run_times": ["r²SCAN and HSE06 on the channel's crystal in our DFT code (8 atoms): 120 s on 16 vCPUs (Intel Xeon).", "melt, quench and vibrations of the glass with PET-MAD, 6 runs (110 atoms): 2,284 to 2,902 s each on 4 vCPUs (AMD EPYC).", "r²SCAN relaxation of the glass in our DFT code, 6 runs (110 atoms): 137 to 365 s each on 16 vCPUs (AMD EPYC, Intel Xeon).", "levels of the glass in our DFT code, once with HSE06 and twice with dielectric-dependent PBE0, 6 runs (110 atoms): 372 to 637 s each on 16 vCPUs (AMD EPYC, Intel Xeon).", "melt and quench of the insulator on the channel with PET-MAD, 10 runs (228 atoms): 1,138 to 1,678 s each on 16 vCPUs (AMD EPYC).", "r²SCAN relaxation of the stack in our DFT code, 10 runs (228 atoms): 170 to 402 s each on 16 vCPUs (AMD EPYC, Intel Xeon)."]}